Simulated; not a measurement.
{"formula": "Nd2USe5", "space_group": "Pnma", "property": "magnetic ground state among collinear orders", "method": {"name": "r²SCAN+rVV10", "program": "our DFT code", "known_error": "On compounds of Ce, Yb and the actinides in our tests, it told rightly whether a magnet has a net moment or is an antiferromagnet in 29 of 41, and gave moments to 30 of 43 that have no magnetic order. Its competing phases and elements may have used any of our builds. Put on one zero, their energies agreed within 0.13 meV per atom in nine of ten, but about one magnetic run in fifty ended in another state."}, "notes": ["The moments are spins alone, and a site's is that within a sphere whose radius is about 0.4 of its atom's shortest bond.", "A label such as Se4 counts that element's sites, in the structure's order.", "The values with spin–orbit coupling rest on a further run, with no atom moved and the spins started along c. All the others leave it out. That run, and the one without it on the same k-points, are VASP's in r²SCAN, since our DFT code can't add it with our PAW files that hold 4f electrons in the core. VASP's hold them there too. A small change in an actinide's spin doesn't show that the coupling matters little.", "Nd is calculated as trivalent, with its 4f electrons held in the core, so their moment and levels are left out. Its PAW file is pslibrary's, regenerated with an added f projector that was set by agreement with VASP.", "A partly filled 5f shell has several states in r²SCAN, and a calculation can end in one that is up to 0.1 eV per atom above the lowest, with another gap and another ranking of the magnetic orders.", "The moments on uranium are the spins alone, without the orbital moment, which opposes the spin and is usually as large or larger. The real moments on uranium, and their order, may be quite different, or they may vanish.", "r²SCAN puts the filled 5f levels of uranium too high and the empty ones too low, so the real gap may be much wider than r²SCAN's."], "caution": "Some of these results are doubtful; see the notes after them.", "structure": {"cell": {"a": 12.352, "b": 8.44, "c": 7.851}, "sites": [["Nd", "8d", 0.178, 0.001, 0.0226], ["U", "4c", 0.4894, 0.25, 0.0763], ["Se", "4c", 0.2153, 0.25, 0.3023], ["Se", "4c", 0.3157, 0.25, 0.8286], ["Se", "4c", 0.4995, 0.25, 0.459], ["Se", "8d", 0.0955, 0.0444, 0.6641]], "relaxed_in": "r²SCAN+rVV10", "starting_structure": "a calculated one from the Materials Project"}, "values": {"magnetic_order_without_4f_moments": "antiferromagnetic", "kind_of_order_is_decided_in_this_method": false, "net_moment_without_4f_moments_μB_per_formula_unit": 0.0, "site_moments_without_4f_moments_μB": {"U": [1.95, -1.95], "Se4": [0.04, -0.04]}, "with_spin_orbit": {"sizes_of_spin_moments_without_4f_moments_μB": {"U": 1.87}, "net_spin_moment_without_4f_moments_μB_per_formula_unit": 0.08}, "without_it_on_the_same_k_points": {"sizes_of_spin_moments_without_4f_moments_μB": {"U": 1.95}, "net_spin_moment_without_4f_moments_μB_per_formula_unit": 0.0}, "list_of_orders": [{"order": "the ground state's order (spins opposed in none of the U–U pairs at 4.39 Å and all at 6.75 Å)", "energy_meV_per_magnetic_atom": -0.7}, {"order": "spins opposed in none of the U–U pairs at 4.39 Å and half at 6.75 Å", "energy_meV_per_magnetic_atom": -0.4}, {"order": "parallel spins", "energy_meV_per_magnetic_atom": 0}, {"order": "spins opposed in half of the U–U pairs at 4.39 Å and none at 6.75 Å", "energy_meV_per_magnetic_atom": 4.7}, {"order": "spins opposed in all of the U–U pairs at 4.39 Å and none at 6.75 Å", "energy_meV_per_magnetic_atom": 7.8}]}, "ground_state": {"method": "r²SCAN+rVV10", "program": "our DFT code", "energy_above_hull_meV_per_atom": 0}, "notes_on_the_results": {"notes": ["By their coarse meshes of k-points, the list's energies can be several meV off.", "The magnetic order is undecided, since the lowest states are too close to rank with confidence. One of them has a net moment of 2.0 μB per formula unit, and the values are for another. Spins are parallel out to 4.39 Å, and opposed in all of the U–U pairs at 6.75 Å and in none at 7.85 Å. The spins form alternating (100) layers, 6.2 Å apart.", "This is the lowest state found from ten collinear starts. The list's distances and energies, per U, are from rougher runs with fewer k-points, on the structure relaxed from parallel spins. With the full k-points, and relaxed only where that promised a gain, this state lies 0.7 meV per U below parallel spins. Relaxing this order promised next to no gain, so its structure is the one to which the parallel start relaxed. The gap depends on the order: in r²SCAN+rVV10 and on the same k-points, another state, with a net moment of 2.0 μB per formula unit, has a gap that is 0.09 eV narrower. The list leaves out further states, from +4.7 up.", "A further run in VASP shows that spin–orbit coupling may open, close or invert a gap in the ground state."]}}